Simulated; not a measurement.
{"formula": "LiF", "space_group": "Fm-3m", "property": "relaxed structure and ground state", "method": {"name": "BEEF-vdW", "program": "VASP 6.6.1", "in_general": "The crystal is relaxed with density functional theory in VASP, a plane-wave PAW code, using BEEF-vdW, a nonlocal van der Waals functional that was trained on molecules, solids and surfaces, with spin. DFT starts from a learned potential's guess (PET-MAD or PET-OMat) where that lies near the starting structure, and from the starting structure too where the guess goes far. A few collinear magnetic orders are tried wherever a moment survives, and the relaxation keeps the starting symmetry unless such an order lowers it. All this is at 0 K, for perfectly ordered crystals, without zero-point energy, spin–orbit coupling or a Hubbard U. VASP gives the energies, forces and stresses, and our own optimiser moves the atoms and the cell, with the stress corrected for the finite cutoff."}, "structure": {"cell": {"a": 4.087}, "sites": [["Li", "4a", 0, 0, 0], ["F", "4b", 0.5, 0.5, 0.5]], "relaxed_in": "BEEF-vdW", "starting_structure": "a measured one from the Crystallography Open Database", "before_relaxation": {"space_group": "Fm-3m", "cell": {"a": 4.028}, "sites": [["Li", "4a", 0, 0, 0], ["F", "4b", 0.5, 0.5, 0.5]]}}, "values": {"volume_Å3_per_atom": 8.54, "density_g_per_cm3": 2.52, "formation_energy_eV_per_atom": -3.071, "band_gap_eV": 9.11, "least_direct_gap_eV": 9.11, "magnetic_order": "none"}, "measured": ["Measured at an unlisted temperature: a = 4.028 Å (Ott, Zeitschrift für Kristallographie, 1926; COD 1010990). Cells that old were often given in kX units, and so may be 0.2% too short. The relaxed volume is 4.5% larger."], "notes_on_the_results": {"notes": ["Relaxed LiF: space group Fm-3m, 2 atoms in the primitive cell, 8.54 Å³ per atom, 2.52 g/cm³", "Neighbours: Li has 6 F at 2.04 Å [LiF₆ octahedron]. F has 6 Li at 2.04 Å. The shortest Li–Li distance is 2.89 Å.", "Formation energy: −3.071 eV per atom, from bcc Li (space group Im-3m) and F₂ molecules.", "Magnetism: no moments survive from a start with parallel spins.", "Band gap (BEEF-vdW): 9.11 eV, direct, at Γ."]}, "run_times": {"this_calculation": ["VASP, BEEF-vdW single point, 2 runs (2 atoms): 9 s (10×10×10 k-mesh) and 17 s (7×7×7 k-mesh, spin-polarised, light settings) on 16 vCPUs (AMD EPYC).", "The learned potential PET-OMat, finite-difference Hessian to precondition DFT's relaxation (2 atoms): 11 s on 4 vCPUs (Intel Xeon).", "VASP, BEEF-vdW relaxation (2 atoms, 7×7×7 k-mesh, 3 steps): 17 s on 16 vCPUs (AMD EPYC).", "VASP, BEEF-vdW single point with band energies (2 atoms, 8×8×8 k-mesh, bands at 117 k-points): 14 s on 16 vCPUs (AMD EPYC).", "Together these used 16 vCPU-minutes."]}}